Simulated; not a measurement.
{"formula": "AuGaAl", "space_group": "P4_2/mmc", "property": "relaxed structure and formation energy", "method": {"name": "r²SCAN", "program": "our DFT code", "known_error": "On alloys and other crystals with few anions or none in our tests, it missed measured formation enthalpies by 0.05 eV per atom and volumes by 1.5% on average. Its competing phases and elements may have used any of our builds. Put on one zero, their energies agreed within 0.13 meV per atom in nine of ten, but about one magnetic run in fifty ended in another state."}, "notes": ["A learned potential took the relaxation's first steps, and DFT finished it. No distortion of lower symmetry was looked for, except any that an order of spins or orbitals brings, so the crystal may be unstable against one.", "The values with spin–orbit coupling rest on a further run, with no atom moved. All the others leave it out. In our tests on six compounds, our DFT code and VASP differed by 0.01 eV per atom on average in the coupling's effect on the formation energy.", "The hull is built from a list of measured and predicted phases of these elements, in the same method. Most of those were relaxed by a learned potential and then loosely by DFT, which in a few left the potential's cell as it was.", "In our tests the cohesive energies of 22 transition metals missed by 0.4 eV per atom on average, and a compound carries its elements' errors in proportion.", "The states at the Fermi level are averaged over about 0.1 eV.", "The formation energy is relative to fcc Au, α-Ga and fcc Al."], "structure": {"cell": {"a": 4.251, "c": 6.071}, "sites": [["Au", "2c", 0, 0.5, 0], ["Ga", "2e", 0, 0, 0.25], ["Al", "2f", 0.5, 0.5, 0.25]], "relaxed_in": "r²SCAN", "before_relaxation": {"source": "a calculated one from the Open Quantum Materials Database", "space_group": "P4_2/mmc", "cell": {"a": 4.318, "c": 6.114}, "sites": [["Au", "2c", 0, 0.5, 0], ["Ga", "2e", 0, 0, 0.25], ["Al", "2f", 0.5, 0.5, 0.25]]}}, "values": {"formation_energy_eV_per_atom": -0.339, "energy_above_hull_meV_per_atom": 16, "cohesive_energy_eV_per_atom": 3.62, "band_gap_eV": 0.0, "states_at_fermi_level_per_eV_per_atom": 0.29, "unenhanced_sommerfeld_coefficient_mJ_per_K2_per_mol_of_atoms": 0.68, "density_g_per_cm3": 8.89, "volume_Å3_per_atom": 18.28, "magnetic_order": "none", "formation_energy_with_spin_orbit_eV_per_atom": -0.378, "band_gap_with_spin_orbit_eV": 0.0, "states_at_fermi_level_with_spin_orbit_per_eV_per_atom": 0.28, "dimensions_of_bonding": 3, "is_polar": false, "nearest_neighbours_Å": {"Au–Al": 2.61, "Au–Ga": 2.61}, "neighbours": {"Au": "4 Ga at 2.61 Å and 4 Al at 2.61 Å", "Ga": "4 Au at 2.61 Å, 4 Al at 3.01 Å and 2 Ga at 3.04 Å", "Al": "4 Au at 2.61 Å, 4 Ga at 3.01 Å and 2 Al at 3.04 Å"}, "lowest_mixture_of_other_formulas": [{"formula": "Au2GaAl3", "space_group": "P-4m2", "share_of_atoms": 0.667, "formation_energy_eV_per_atom": -0.419, "structure_is_from": "OQMD"}, {"formula": "AuGa2", "space_group": "Fm-3m", "share_of_atoms": 0.333, "formation_energy_eV_per_atom": -0.225, "structure_is_from": "the Materials Project"}], "energy_above_that_mixture_meV_per_atom": 15}, "notes_on_the_results": {"notes": ["The crystal lies 16 meV per atom above another structure of this formula, one from OQMD in space group P4/nmm. That structure has a formation energy of −0.355 eV per atom and 18.4 Å³ per atom, and is listed with 6 atoms in its primitive cell. On its own mesh of k-points, that structure's gap is zero in r²SCAN.", "No lower state came from starting with parallel spins."]}, "run_times": {"relaxation_and_ground_state": ["The learned potential PET-MAD, first guess at the structure, which DFT may not use (6 atoms): 15 s on 4 vCPUs (AMD EPYC).", "Our DFT code, r²SCAN single point, 5 runs (6 atoms): from 4 s (294 k-points, light settings) to 16 s (294 k-points, spin-polarised, light settings) on 4 vCPUs, summing to 53 s.", "Our DFT code, r²SCAN relaxation (6 atoms, 360 k-points, 5 steps): 17 s on 4 vCPUs (Intel Xeon).", "Our DFT code, r²SCAN relaxation (6 atoms, 810 k-points, 5 steps): 8 s on 16 vCPUs (AMD EPYC).", "Our DFT code, r²SCAN single point with band energies (6 atoms, 392 k-points, bands at 193 k-points): 11 s on 4 vCPUs (Intel Xeon).", "Our DFT code, r²SCAN single point with density of states (6 atoms, 245 k-points, 1,960-point k-mesh for the density of states): 7 s on 4 vCPUs (Intel Xeon).", "Our DFT code, r²SCAN+SOC single point with density of states (6 atoms, 245 k-points, 1,960-point k-mesh for the density of states): 11 s on 16 vCPUs (AMD EPYC).", "Together these used 12 vCPU-minutes."]}}